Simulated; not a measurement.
{"formula": "CuIn", "space_group": "P6/mmm", "property": "surface energy and work function", "of": {"face": "(0 0 0 1)", "termination": "half a plane of In, with Cu3In at 2.25 Å beneath it as cut"}, "method": {"name": "r²SCAN on a slab", "program": "dft", "known_error": "In our r²SCAN tests, work functions were 0.2 eV too low on average and up to 0.7 (37 faces of 16 crystals), and five elements' mean surface energies within 21% of measurement; compounds' are untested."}, "notes": ["The surface stress is rough: in our test on one face of a metal, it went from 0.8 to 1.9 N/m with the mesh and the thickness.", "The cut leaves half of one plane on each side, and a face that ends in a whole plane can have very different values.", "The cut breaks 24.5 Cu–In (2.72 Å) and 4.1 In–In (3.07 Å) bonds per nm², for the two new faces together.", "The slab is bare and stoichiometric. A learned potential (PET-OMat) chose its cut and starting positions, from which r²SCAN relaxed it. A reconstruction may have been missed, and no other thickness was tried."], "caution": "The crystal's structure or ground state is in some doubt; see the notes after the results.", "values": {"surface_energy_J_per_m2": 0.87, "work_function_eV": 4.32, "tensile_surface_stress_averaged_over_directions_N_per_m": 2.0, "outer_atoms_move_out_from_slab_middle_A": {"In": -0.03}}, "structure": {"cell": {"a": 5.317, "c": 4.5}, "sites": [["Cu", "3f", 0.5, 0, 0], ["In", "1a", 0, 0, 0], ["In", "2d", "1/3", "2/3", 0.5]], "relaxed_in": "r²SCAN", "starting_structure": "a calculated one from the Alexandria database", "slab": {"atoms": 36, "thickness_A": 13.5, "surface_cell": {"a": 5.32, "b": 9.21, "gamma": 90.0}}}, "ground_state": {"method": "r²SCAN", "program": "dft", "energy_above_hull_meV_per_atom": 0, "magnetic_order": "none"}, "notes_on_the_results": {"notes": ["Another cut of this face gives 0.78 J/m², as the mean of its two sides.", "The remaining notes are on the crystal's structure and ground state.", "Learned potentials relaxed some other structures of this formula and put them higher, and DFT didn't calculate them, so one may still be lower."]}, "run_times": {"this_property": ["The learned potential PET-OMat, first guess at the structure, which DFT may not use (6 atoms): 9 s on 4 vCPUs (AMD EPYC).", "The learned potential PET-OMat, screening and relaxations of candidate slabs, 3 runs (at most 112 atoms): from 48 s (1 face) to 3.0 min (12 faces) on 16 vCPUs (AMD EPYC), summing to 4.7 min.", "r²SCAN relaxation in a fixed cell, 6 runs (cell with vacuum): from 11 s (18 atoms, 49 k-points, 5 steps) to 84 s (30 atoms, 49 k-points, 5 steps) on 16 vCPUs (Intel Xeon), summing to 5.0 min.", "r²SCAN single point, 4 runs: from 17 s (6 atoms, 1,815 k-points) to 71 s (6 atoms, 2,541 k-points) on 4 vCPUs (Intel Xeon), summing to 3.5 min.", "r²SCAN single point, 8 runs: from 27 s (12 atoms, 990 k-points) to 1.7 min (60 atoms, 55 k-points, cell with vacuum) on 16 vCPUs (Intel Xeon), summing to 8.6 min.", "Together these used 5.1 vCPU-hours.", "These runs were for 6 cuts of its faces together."]}}